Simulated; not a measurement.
{"formula": "Sr2MgSi2O7", "space_group": "P-42_1m", "property": "second-order optical susceptibility", "method": {"name": "r²SCAN perturbation theory to third order, for the electrons at low frequency with the ions held", "program": "The DFT code for the response for the crystal's structure, with our own scripts for the figures over directions", "known_error": "In our tests on 17 crystals with gaps over 1.5 eV in r²SCAN, a main entry was typically 15% from the one measured with infrared light and at worst 3 times it, in NaNO₂, and small entries were far rougher."}, "notes": ["The response has local fields but no excitons, and keeps r²SCAN's own gap, which is about 5.4 eV on its k-mesh, though a mesh can miss the band edges.", "d is half of χ⁽²⁾, in Voigt's notation with x, y and z along a, b and c. Symmetry, and Kleinman's at low frequency, gives the entries that aren't listed, and all change sign in the inverted crystal.", "A powder's d is Kurtz and Perry's root mean square over orientations, which ignores phase matching. The largest d is a size, without its sign.", "Miller's ratio is the powder's d over the cube of the mean linear susceptibility.", "The remaining notes are on the crystal's structure and ground state.", "The gap in r²SCAN is typically 20 to 30% too narrow, by our tests."], "caution": "The crystal's structure or ground state is in some doubt; see the notes after the results.", "values": {"powder_d_pm_per_V": 0.01, "largest_d_with_pump_and_harmonic_polarised_alike_pm_per_V": 0.02, "light_polarised_for_that_d": "at θ = 55° from z and φ = 45° from x", "d_pm_per_V": {"d14": -0.01}, "refractive_indices_for_light_polarised": {"across c": 1.644, "along c": 1.658}, "miller_ratio_pm_per_V": 0.002}, "structure": {"cell": {"a": 8.013, "c": 5.163}, "sites": [["Sr", "4e", 0.1653, 0.6653, 0.492], ["Mg", "2a", 0, 0, 0], ["Si", "4e", 0.3613, 0.8613, 0.0561], ["O", "2c", 0, 0.5, 0.8369], ["O", "4e", 0.3601, 0.8601, 0.7454], ["O", "8f", 0.0794, 0.1899, 0.8019]], "relaxed_in": "r²SCAN", "starting_structure": "a measured one from the Crystallography Open Database"}, "ground_state": {"method": "r²SCAN", "program": "dft", "energy_above_hull_meV_per_atom": 0, "magnetic_order": "none"}, "notes_on_the_results": {"notes": ["The structure was relaxed with older ones.", "The remaining notes are on the crystal's structure and ground state.", "Learned potentials relaxed some other structures of this formula and put them higher, and DFT didn't calculate them, so one may still be lower."]}, "run_times": {"this_property": ["r²SCAN DFPT Raman tensors and χ⁽²⁾ with their ground state (24 atoms, 12 k-points, further k-points of its own for the field's response): 4.0 min on 16 vCPUs (Intel Xeon)."]}}